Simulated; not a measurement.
{"formula": "Ag3Ni2F7", "space_group": "I4/mmm", "property": "effective masses", "method": {"name": "r²SCAN+U without spin–orbit coupling or phonons, as the bare bands' conductivity masses, averaged over each edge's carriers at 300 K", "program": "The DFT code and BoltzTraP2 26.3.1"}, "notes": ["A carrier's mass is the harmonic mean over directions.", "The distance to the next band is the least at one k-point, among the states within 0.1 eV of the edge.", "The masses are averaged over magnetic domains.", "Spin–orbit coupling splits a degenerate valence top, and can make the holes' density-of-states mass lighter.", "The moments are held in their order, which a real crystal may have lost at 300 K. Another order, even of nearly the same energy, can halve or double a heavy mass.", "Values are capped at 50 mₑ. A heavier mass is only rough, and the interpolation's noise can make it far too light.", "These masses can depend strongly on the U, and with the same U two codes differed by a quarter in one of our tests. Real carriers in such a crystal may hop as small polarons, which are left out.", "The remaining notes are on the crystal's structure and ground state.", "In our tests on five chlorides and bromides, the gap in r²SCAN with a U was up to 1.5 eV too narrow. We have tested no fluoride, whose gap may be several eV too narrow.", "r²SCAN+U can choose the wrong magnetic order, or give one to a crystal that really has none."], "caution": "Some of these results are doubtful; see the notes after them.", "values": {"electron_mass_mₑ": 0.48, "electron_masses_by_direction_mₑ": {"in the ab plane": 0.48, "along c": 0.47}, "electron_density_of_states_mass_mₑ": 0.47, "effective_density_of_conduction_states_at_300_K_per_cm3": 8.2e+18, "distance_to_the_next_conduction_band_of_its_spin_eV": 1.69, "hole_mass_mₑ": 15, "hole_masses_by_direction_mₑ": {"in the ab plane": 9.8, "along c": "over 50"}, "hole_density_of_states_mass_mₑ": 21, "effective_density_of_valence_states_at_300_K_per_cm3": 2.4e+21, "distance_to_the_next_valence_band_of_its_spin_eV": 0.0}, "structure": {"cell": {"a": 3.945, "c": 19.953}, "sites": [["Ag", "2a", 0, 0, 0], ["Ag", "4e", 0, 0, 0.1868], ["Ni", "4e", 0, 0, 0.4003], ["F", "2b", 0, 0, 0.5], ["F", "4e", 0, 0, 0.3011], ["F", "8g", 0, 0.5, 0.0971]], "relaxed_in": "r²SCAN+U (U = 2.4 eV on Ni)", "starting_structure": "a calculated one from the Alexandria database"}, "ground_state": {"method": "r²SCAN+U", "program": "dft", "energy_above_hull_meV_per_atom": 33, "magnetic_order": "antiferromagnetic"}, "notes_on_the_results": {"notes": ["Holes: 9.82 mₑ in the ab plane and 980 along c, with a harmonic mean of 14.7. Their density-of-states mass, with all bands and valleys, is 20.7 mₑ. Two bands of one spin meet at the edge.", "The gap of these bands, 1.88 eV, is well under HSE06's, 3.31, but HSE06 can overstate the gaps of such compounds, so either may be the nearer.", "The magnetic cell is twice as large as the crystal's primitive cell. That folds the bands, so the next band can be the same one, brought from another wavevector."], "on_the_method": {"known_error": "We have no test on magnets or on bands as narrow as its holes', whose masses depend strongly on the functional and the U, and whose real carriers often hop as small polarons."}}, "run_times": {"this_property": ["r²SCAN+U single point with band energies, 8 runs (24 atoms, 128 k-points, spin-polarised): from 24 s (bands at 1 k-point) to 57 s (bands at 160 k-points) on 16 vCPUs (AMD EPYC), summing to 5.7 min.", "BoltzTraP2, band interpolation and Boltzmann transport (24 atoms, 30 bands, 215 irreducible k-points): 13 s on 4 vCPUs (AMD EPYC).", "Together these used 92 vCPU-minutes."]}}